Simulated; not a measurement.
{"formula": "SrMnZrN3", "space_group": "P2_1/m", "property": "relaxed structure and formation energy", "method": {"name": "r²SCAN", "program": "dft", "known_error": "On compounds other than oxides and halides in our tests, it missed measured formation enthalpies by 0.06 eV per atom and volumes by 1.6% on average. Its competing phases and elements may have used any of our builds. Put on one zero, their energies agreed within 0.13 meV per atom in nine of ten, but about one magnetic run in fifty ended in another state."}, "notes": ["A learned potential took the relaxation's first steps, and DFT finished it. No distortion of lower symmetry was looked for, except any that an order of spins or orbitals brings, so the crystal may be unstable against one.", "The hull is built from a list of measured and predicted phases of these elements, in the same method. Most of those were relaxed by a learned potential and then loosely by DFT, which in a few left the potential's cell as it was.", "In our tests the cohesive energies of 22 transition metals missed by 0.4 eV per atom on average, and a compound carries its elements' errors in proportion.", "A label such as N1 counts that element's sites, in the structure's order.", "Our list of phases has no other structure of this formula, so none was compared.", "r²SCAN can choose the wrong magnetic order, or give one to a crystal that really has none."], "caution": "Some of these results are doubtful; see the notes after them.", "structure": {"cell": {"a": 7.063, "b": 3.457, "c": 7.799, "beta": 103.68}, "sites": [["Sr", "2e", 0.1831, 0.25, 0.1943], ["Mn", "2e", 0.0874, 0.25, 0.6041], ["Zr", "2e", 0.6532, 0.25, 0.1405], ["N", "2e", 0.1306, 0.25, 0.8536], ["N", "2e", 0.5574, 0.25, 0.8638], ["N", "2e", 0.8343, 0.25, 0.4409]], "relaxed_in": "r²SCAN", "before_relaxation": {"source": "a calculated one from the Alexandria database", "space_group": "P2_1/m", "cell": {"a": 7.246, "b": 3.358, "c": 7.661, "beta": 104.06}, "sites": [["Sr", "2e", 0.1867, 0.25, 0.1991], ["Mn", "2e", 0.0829, 0.25, 0.6009], ["Zr", "2e", 0.6496, 0.25, 0.147], ["N", "2e", 0.1293, 0.25, 0.849], ["N", "2e", 0.5578, 0.25, 0.8588], ["N", "2e", 0.8294, 0.25, 0.4604]]}}, "values": {"formation_energy_eV_per_atom": -1.162, "energy_above_hull_meV_per_atom": 86, "cohesive_energy_eV_per_atom": 5.34, "band_gap_eV": 0.26, "gap_is_direct": false, "least_direct_gap_eV": 0.39, "density_g_per_cm3": 4.95, "volume_Å3_per_atom": 15.42, "magnetic_order": "antiferromagnetic", "kind_of_order_is_decided_in_this_method": true, "net_moment_μB_per_formula_unit": 0.0, "dimensions_of_bonding": 3, "is_polar": false, "nearest_neighbours_Å": {"Mn–N": 1.87, "Zr–N": 2.1, "Sr–N": 2.59}, "neighbours": {"Sr": "7 N (5 at 2.59 to 2.76 and 2 at 3.36 Å) and 2 Mn at 3.25 Å [1 more N at 3.47 Å]", "Mn": "4 N (2 at 1.87, 1 at 1.90 and 1 at 1.93 Å), 2 Mn at 2.49 Å and 2 Zr at 2.93 Å", "Zr": "6 N at 2.10 to 2.39 Å, 2 Mn at 2.93 Å, 4 Zr (2 at 3.20 and 2 at 3.46 Å) and 3 Sr (1 at 3.44 and 2 at 3.55 Å) [ZrN₆ octahedron, uneven bonds, angles 77 to 102°]", "N1": "1 Mn at 1.90 Å, 2 Zr at 2.30 Å and 3 Sr (1 at 2.59 and 2 at 2.76 Å)", "N2": "3 Zr (1 at 2.10 and 2 at 2.28 Å) and 2 Sr at 2.64 Å", "N3": "3 Mn (2 at 1.87 and 1 at 1.93 Å), 1 Zr at 2.39 Å and 2 Sr at 3.36 Å"}, "shortest_distances_of_other_pairs_Å": {"Sr–Sr": 3.46}, "lowest_mixture_of_other_formulas": [{"formula": "SrZr4N6", "space_group": "Cmcm", "share_of_atoms": 0.407, "formation_energy_eV_per_atom": -1.759, "structure_is_from": "Alexandria"}, {"formula": "Sr2MnN3", "space_group": "P-1", "share_of_atoms": 0.333, "formation_energy_eV_per_atom": -0.923, "structure_is_by_analogy": true}, {"formula": "Mn3N2", "space_group": "I4/mmm", "share_of_atoms": 0.185, "formation_energy_eV_per_atom": -0.585, "structure_is_from": "the Materials Project"}, {"formula": "SrZrN2", "space_group": "P4/nmm", "share_of_atoms": 0.074, "formation_energy_eV_per_atom": -1.563, "structure_is_from": "the Materials Project"}], "energy_above_that_mixture_meV_per_atom": 86}, "notes_on_the_results": {"notes": ["Through its 7 N, Sr shares faces with 2 Sr, edges with 2 Sr, 3 Mn and 4 Zr, and corners with 3 Mn and 6 Zr. Through its 4 N, Mn shares edges with 3 Sr, 2 Mn and 2 Zr, and corners with 3 Sr, 2 Mn (Mn–N–Mn 135°) and 1 Zr. Through its 6 N, Zr shares edges with 4 Sr, 2 Mn and 4 Zr, and corners with 6 Sr and 1 Mn.", "The formation energy is relative to fcc Sr (ferromagnetic in r²SCAN, unlike the real metal; the moments lower that metal by about 8 meV per Sr atom), antiferromagnetic δ-Mn (lower in r²SCAN than its usual form), ω-Zr (lower in r²SCAN than its usual form) and N₂ molecules.", "The band gap is indirect, from Γ to the zone-boundary point k = (0, 0.5, 0). The least direct gap lies at Γ. Here k is in the reciprocal axes of the conventional cell.", "Calculated moments can open a gap as narrow as this crystal's in one that is really a metal, as r²SCAN's do in TaSe₂, though a real gap may also be wider."]}, "run_times": {"relaxation_and_ground_state": ["The learned potential PET-OMat, first guess at the structure, which DFT may not use (12 atoms): 8 s on 4 vCPUs (AMD EPYC).", "r²SCAN single point, 4 runs (12 atoms): from 11 s to 17 s (both of those: 48 k-points, spin-polarised) on 4 vCPUs, summing to 55 s.", "r²SCAN single point, 37 runs (spin-polarised): from 9 s (12 atoms, 240 k-points, light settings) to 56 s (24 atoms, 120 k-points) on 16 vCPUs, summing to 11 min.", "r²SCAN relaxation, 8 runs (spin-polarised): from 24 s (12 atoms, 216 k-points, 8 steps) to 80 s (24 atoms, 120 k-points, 7 steps) on 16 vCPUs (AMD EPYC), summing to 5.6 min.", "r²SCAN single point with band energies, 2 runs (12 atoms, 210 k-points, spin-polarised): 19 s (bands at 29 k-points) and 27 s (bands at 211 k-points) on 16 vCPUs (AMD EPYC).", "Together these used 4.7 vCPU-hours."]}}